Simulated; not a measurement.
{"formula": "F", "space_group": "Cmce", "property": "spin–orbit splittings at the band edges", "method": {"name": "r²SCAN with spin–orbit coupling", "program": "dft", "known_error": "In our tests on 11 semiconductors with no atom heavier than tellurium, r²SCAN's split-off energies were typically 5% under the measured ones (in Carrier and Wei, arXiv:cond-mat/0403409), while its gaps are usually too narrow, and its spin splittings have had only one test against measurement (Sakano et al., arXiv:1205.3005)."}, "notes": ["The bands, and so the gap, were made self-consistent with spin–orbit coupling, with no atom moved.", "The crystal has an inversion, which with time reversal keeps every level twofold, so no band's spins are split.", "The remaining notes are on the crystal's structure and ground state.", "In a crystal of molecules, the gap in r²SCAN+rVV10 was typically 35 to 45% narrower than by G₀W₀ in our tests."], "structure": {"cell": {"a": 4.928, "b": 3.247, "c": 6.503}, "sites": [["F", "8f", 0, 0.0958, 0.0965]], "relaxed_in": "r²SCAN+rVV10", "starting_structure": "a calculated one from the Materials Project"}, "values": {"r²SCAN_gap_without_the_coupling_eV": 3.82, "r²SCAN_gap_with_the_coupling_eV": 3.82, "valence_top_at": "Γ", "conduction_bottom_at": "Γ", "valence_spin_splitting_meV": 0, "valence_spin_splitting_coefficient_α_eV_Å": 0, "conduction_spin_splitting_meV": 0, "conduction_spin_splitting_coefficient_α_eV_Å": 0}, "ground_state": {"method": "r²SCAN+rVV10", "program": "dft", "energy_above_hull_meV_per_atom": 0, "magnetic_order": "none"}, "notes_on_the_results": {"notes": ["Without the coupling, the valence edge at Γ has three levels within 186 meV. With it, the second pair of levels there lies 24 meV lower than the first, and the third 191 meV lower. The closest fit to one threefold level has a split-off energy of under 1 meV. That doesn't count as a value, since the fit misses one of the levels by 3.9 meV.", "Without the coupling, the conduction edge isn't a threefold level that lies clear of the other bands, so it gets no split-off energy.", "The remaining notes are on the crystal's structure and ground state.", "The crystal's relaxation began in space group C2/c with 4 atoms in the primitive cell, and ended within 0.03 Å of the higher symmetry of space group Cmce."]}, "run_times": {"this_property": ["r²SCAN single point, 2 runs (4 atoms): 5 s (192 k-points) and 7 s (768 k-points) on 4 vCPUs.", "r²SCAN single point with band energies, 2 runs (4 atoms, 192 k-points): 4 s (bands at 5 k-points) and 6 s (bands at 287 k-points) on 4 vCPUs (Intel Xeon).", "r²SCAN+SOC single point with band energies (4 atoms, 192 k-points, with a search for the band edges over many further k-points): 5 s on 4 vCPUs (Intel Xeon).", "Together these used 1.8 vCPU-minutes."]}}